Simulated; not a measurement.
{"formula": "Rb4H2ClF", "space_group": "P2/m", "property": "relaxed structure and formation energy", "method": {"name": "r²SCAN+rVV10", "program": "dft"}, "notes": ["A learned potential took the relaxation's first steps, and DFT finished it. No distortion of lower symmetry was looked for, except any that an order of spins or orbitals brings, so the crystal may be unstable against one.", "The hull is built from a list of measured and predicted phases of these elements, in the same method. Most of those were relaxed by a learned potential and then loosely by DFT, which in a few left the potential's cell as it was.", "The formation energy leaves out zero-point energy, which matters with so much hydrogen.", "A label such as Rb1 counts that element's sites, in the structure's order.", "The formation energy is relative to bcc Rb, H₂ molecules, Cl₂ molecules and F₂ molecules.", "Our list of phases has no other structure of this formula, so none was compared.", "The gap in r²SCAN+rVV10 is typically 20 to 30% too narrow, by our tests."], "values": {"formation_energy_eV_per_atom": -1.403, "energy_above_hull_meV_per_atom": 36, "cohesive_energy_eV_per_atom": 2.68, "band_gap_eV": 3.57, "gap_is_direct": false, "least_direct_gap_eV": 3.75, "density_g_per_cm3": 3.01, "volume_Å3_per_atom": 27.49, "magnetic_order": "none", "dimensions_of_bonding": 3, "is_polar": false, "nearest_neighbours_Å": {"Rb–H": 2.9, "Rb–F": 2.91, "Rb–Cl": 3.14}, "neighbours": {"Rb1": "3 H (2 at 2.90 and 1 at 3.15 Å), 1 F at 2.91 Å and 2 Cl at 3.15 Å [RbH₃FCl₂ octahedron, uneven bonds, angles 85 to 95°]", "Rb2": "3 H (1 at 2.91 and 2 at 3.09 Å), 2 F at 2.95 Å and 1 Cl at 3.14 Å [RbH₃F₂Cl octahedron, uneven bonds, angles 86 to 93°]", "H1": "6 Rb (4 at 3.09 and 2 at 3.15 Å)", "H2": "6 Rb (4 at 2.90 and 2 at 2.91 Å)", "Cl": "6 Rb (2 at 3.14 and 4 at 3.15 Å)", "F": "6 Rb (2 at 2.91 and 4 at 2.95 Å)"}, "shortest_distances_of_other_pairs_Å": {"Rb–Rb": 3.92}, "lowest_mixture_of_other_formulas": [{"formula": "RbH", "space_group": "Fm-3m", "share_of_atoms": 0.5, "formation_energy_eV_per_atom": -0.279, "structure_is_from": "the Materials Project"}, {"formula": "RbCl", "space_group": "Pm-3m", "share_of_atoms": 0.25, "formation_energy_eV_per_atom": -2.282, "structure_is_from": "the Materials Project"}, {"formula": "RbF", "space_group": "Fm-3m", "share_of_atoms": 0.25, "formation_energy_eV_per_atom": -2.916, "structure_is_from": "the Materials Project"}], "energy_above_that_mixture_meV_per_atom": 36}, "structure": {"cell": {"a": 7.38, "b": 4.26, "c": 7.423, "beta": 109.54}, "sites": [["Rb", "2m", 0.2391, 0, 0.7197], ["Rb", "2n", 0.2524, 0.5, 0.2713], ["H", "1a", 0, 0, 0], ["H", "1f", 0, 0.5, 0.5], ["Cl", "1e", 0.5, 0.5, 0], ["F", "1g", 0.5, 0, 0.5]], "relaxed_in": "r²SCAN+rVV10", "before_relaxation": {"source": "a calculated one from the Alexandria database", "space_group": "P2/m", "cell": {"a": 7.528, "b": 4.346, "c": 7.595, "beta": 109.46}, "sites": [["Rb", "2m", 0.239, 0, 0.7239], ["Rb", "2n", 0.2497, 0.5, 0.2664], ["H", "1a", 0, 0, 0], ["H", "1f", 0, 0.5, 0.5], ["Cl", "1e", 0.5, 0.5, 0], ["F", "1g", 0.5, 0, 0.5]]}}, "notes_on_the_results": {"notes": ["The RbCl in the mixture lies 5 meV per atom below its usual form, which is in space group Fm-3m (COD 9009736).", "No moments survive from a start with parallel spins.", "The band gap is indirect, from the zone-boundary point k = (0, 0.5, 0.5) to the zone-boundary point k = (0.5, 0, 0). The least direct gap lies at the zone-boundary point k = (0.5, 0, 0). Here k is in the reciprocal axes of the conventional cell."], "on_the_method": {"known_error": "On compounds with a large volume per atom in our tests, it missed measured formation enthalpies by 0.06 eV per atom and volumes by 1.7% on average. Its competing phases and elements may have used any of our builds. Put on one zero, their energies agreed within 0.13 meV per atom in nine of ten, but about one magnetic run in fifty ended in another state."}}, "run_times": {"relaxation_and_ground_state": ["The learned potential PET-MAD, first guess at the structure, which DFT may not use (8 atoms): 9 s on 4 vCPUs (AMD EPYC).", "r²SCAN+rVV10 single point (8 atoms, 48 k-points, spin-polarised): 17 s on 4 vCPUs (Intel Xeon).", "r²SCAN+rVV10 relaxation (8 atoms, 48 k-points, 6 steps): 12 s on 4 vCPUs (Intel Xeon).", "r²SCAN+rVV10 relaxation (8 atoms, 168 k-points, 2 steps): 8 s on 16 vCPUs (Intel Xeon).", "r²SCAN+rVV10 single point with band energies (8 atoms, 48 k-points, bands at 110 k-points): 4 s on 16 vCPUs (AMD EPYC).", "r²SCAN+rVV10 single point with band energies (8 atoms, 48 k-points, bands at 54 k-points): 9 s on 4 vCPUs (Intel Xeon).", "Together these used 6.3 vCPU-minutes."]}}